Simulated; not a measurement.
{"formula": "C13H15ClO", "space_group": "P-1", "property": "refractive index and optical absorption", "method": {"name": "r²SCAN+rVV10 by independent particles, moved to HSE06's gap, without excitons, local fields, phonons or spin–orbit coupling", "program": "dft", "known_error": "In our tests on three crystals of molecules or rare-gas atoms the refractive index was 6 to 9% too high, partly because their relaxed cells are denser than the measured ones."}, "notes": ["Local fields, which are strong in a molecule or a molecular ion, would lower the index most along its bonds, and can halve the birefringence, though they hardly changed a carbonate's.", "The onsets rest on HSE06's gap, which is too narrow in such crystals, and leave out excitons, which lower a real edge and so take back much of that error, or reverse it. In our two tests, that gap lay 0.3 and 0.4 eV above the measured edge of absorption.", "Coordinates of k are in the reciprocal axes of the conventional cell.", "The remaining notes are on the crystal's structure and ground state.", "In a crystal of molecules, the gap in r²SCAN+rVV10 was typically 35 to 45% narrower than by G₀W₀ in our tests."], "values": {"refractive_index_at_long_wavelengths": 1.78, "electronic_permittivity": 3.21, "refractive_index_at_589_nm": 1.85, "refractive_index_at_589_nm_by_polarisation": {"at 23° from b": 1.56, "at 33° from a": 1.79, "at 59° from c": 2.2}, "birefringence_at_long_wavelengths": 0.497, "birefringence_at_589_nm": 0.641, "abbe_number": 13, "onset_of_direct_absorption_at_1_per_μm_eV": 3.52, "onset_above_band_gap_eV": 0.01, "onset_of_direct_absorption_at_10_per_μm_eV": 3.53, "direct_absorption_at_589_nm_per_μm": 0, "efficiency_of_an_ideal_solar_cell_0.5_μm_thick_by_direct_absorption_percent": 1.2}, "structure": {"cell": {"a": 5.587, "b": 9.817, "c": 10.86, "alpha": 100.47, "beta": 102.36, "gamma": 103.53}, "sites": [["C", "2i", 0.0215, 0.103, 0.344], ["C", "2i", 0.0312, 0.0546, 0.2169], ["C", "2i", 0.0949, 0.6319, 0.8726], ["C", "2i", 0.0983, 0.5106, 0.7637], ["C", "2i", 0.1738, 0.5777, 0.3111], ["C", "2i", 0.1835, 0.0417, 0.8724], ["C", "2i", 0.1996, 0.9423, 0.6178], ["C", "2i", 0.2449, 0.4135, 0.8232], ["C", "2i", 0.2368, 0.5778, 0.6718], ["C", "2i", 0.3449, 0.7239, 0.9579], ["C", "2i", 0.3588, 0.8131, 0.0705], ["C", "2i", 0.4147, 0.0366, 0.709], ["C", "2i", 0.411, 0.0888, 0.8374], ["H", "2i", 0.1675, 0.663, 0.3896], ["H", "2i", 0.1626, 0.3715, 0.8962], ["H", "2i", 0.1766, 0.0803, 0.9713], ["H", "2i", 0.2051, 0.0943, 0.1896], ["H", "2i", 0.1413, 0.6505, 0.6299], ["H", "2i", 0.203, 0.9033, 0.5185], ["H", "2i", 0.1808, 0.8107, 0.0967], ["H", "2i", 0.2823, 0.5107, 0.3537], ["H", "2i", 0.2357, 0.3221, 0.746], ["H", "2i", 0.2762, 0.6272, 0.248], ["H", "2i", 0.2357, 0.4917, 0.592], ["H", "2i", 0.4462, 0.4709, 0.8687], ["H", "2i", 0.4357, 0.6371, 0.7209], ["H", "2i", 0.4113, 0.9275, 0.3197], ["H", "2i", 0.4836, 0.2867, 0.0697], ["O", "2i", 0.1056, 0.3475, 0.1111], ["Cl", "2i", 0.2899, 0.2243, 0.4559]], "relaxed_in": "r²SCAN+rVV10", "starting_structure": "a measured one from the Crystallography Open Database"}, "ground_state": {"method": "r²SCAN+rVV10", "program": "dft", "energy_above_hull_meV_per_atom": 155, "magnetic_order": "none"}, "notes_on_the_results": {"notes": ["Every transition is moved up by 0.78 eV, which makes the least direct gap 3.52 eV, as in HSE06. That is also its band gap, to within 0.02 eV.", "The transition across r²SCAN+rVV10's least direct gap, at a point near k = (0.4, −0.29, 0.08), is weak: its Kane energy 2|p|²/m is 0.72 eV, as a mean over polarisations. The first transition at that point whose mean Kane energy is 1 eV or more lies 0.61 eV higher. But absorption is strong just above that gap, so the transition across the least direct gap doesn't describe the edge.", "Some polarisation reaches 1 per μm at 3.52 eV, and at 5.17 eV all of them do, a spread of 1.64 eV. The first polarisation lies at 60° from c and the last at 16° from b, 82° apart. In between, the strongest absorption falls back to 0.00 per μm, at 4.38 eV.", "Up to 11 eV, the mean ε₂, smoothed by 0.1 eV, has 6 peaks, of which the lowest in energy and the most prominent are 4.1 at 3.8 eV, 4.3 at 4.1 eV, 1.1 at 4.9 eV and 1.7 at 6.8 eV.", "The mean indices, the absorption, its onsets and the efficiency are from n and k averaged over the three principal polarisations, whose permittivities are the eigenvalues of the complex tensor. The electronic permittivity is the mean of those eigenvalues in the static limit, and so needn't be the mean index squared.", "At photon energies where a polarisation has a negative ε₁ and an ε₂ under 0.05, it reflects light and hardly absorbs it, so its k counts as zero in the absorption, the onsets and the efficiency.", "The remaining notes are on the crystal's structure and ground state.", "Its volume ends 6% smaller than in the measured structure from which it began. The calculation leaves out thermal and zero-point expansion."]}, "run_times": {"this_property": ["HSE06 single point with band energies (60 atoms, 20 k-points, bands at 7 k-points): 28 s on 32 vCPUs (AMD EPYC).", "r²SCAN+rVV10 single point with independent-particle optics (60 atoms, 40 k-points, 218 bands, k·p interpolation between the k-points): 43 s on 16 vCPUs (AMD EPYC).", "r²SCAN+rVV10 single point with independent-particle optics (60 atoms, 40 k-points, 1 k-point for the optics, 82 empty bands): 24 s on 16 vCPUs (AMD EPYC).", "Together these used 33 vCPU-minutes."]}}